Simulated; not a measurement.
{"formula": "BaBeCl4", "space_group": "Pnna", "property": "relaxed structure and formation energy", "method": {"name": "r²SCAN+rVV10", "program": "dft"}, "notes": ["A learned potential took the relaxation's first steps, and DFT finished it. No distortion of lower symmetry was looked for, except any that an order of spins or orbitals brings, so the crystal may be unstable against one.", "The hull is built from a list of measured and predicted phases of these elements, in the same method. Most of those were relaxed by a learned potential and then loosely by DFT, which in a few left the potential's cell as it was.", "A label such as Cl1 counts that element's sites, in the structure's order.", "The formation energy is relative to bcc Ba, hcp Be and Cl₂ molecules.", "The gap of a halide in r²SCAN+rVV10 is typically 25 to 35% too narrow, by our tests."], "structure": {"cell": {"a": 6.908, "b": 9.678, "c": 9.265}, "sites": [["Ba", "4d", 0.1796, 0.25, 0.25], ["Be", "4c", 0.25, 0, 0.6818], ["Cl", "8e", 0.0162, 0.0382, 0.8111], ["Cl", "8e", 0.1812, 0.667, 0.9389]], "relaxed_in": "r²SCAN+rVV10", "before_relaxation": {"source": "a guess, made by putting other elements into another crystal's structure, and relaxing or resizing it with learned potentials", "space_group": "Pnna", "cell": {"a": 6.923, "b": 9.788, "c": 9.4}, "sites": [["Ba", "4d", 0.1827, 0.25, 0.25], ["Be", "4c", 0.25, 0, 0.6795], ["Cl", "8e", 0.0161, 0.0365, 0.8072], ["Cl", "8e", 0.1821, 0.6661, 0.9384]]}}, "values": {"formation_energy_eV_per_atom": -2.376, "energy_above_hull_meV_per_atom": 6, "cohesive_energy_eV_per_atom": 4.27, "band_gap_eV": 5.94, "gap_is_direct": true, "least_direct_gap_eV": 5.94, "density_g_per_cm3": 3.09, "volume_Å3_per_atom": 25.81, "magnetic_order": "none", "dimensions_of_bonding": 3, "is_polar": false, "nearest_neighbours_Å": {"Be–Cl": 2.02, "Ba–Cl": 3.14}, "neighbours": {"Ba": "8 Cl (2 at 3.14 and 6 at 3.15 Å) [BaCl₈ triangular dodecahedron]", "Be": "4 Cl (2 at 2.02 and 2 at 2.04 Å) [BeCl₄ tetrahedron, angles 106 to 113°]", "Cl1": "1 Be at 2.04 Å and 2 Ba at 3.15 Å", "Cl2": "1 Be at 2.02 Å and 2 Ba at 3.14 and 3.15 Å"}, "shortest_distances_of_other_pairs_Å": {"Ba–Be": 3.88}, "lowest_mixture_of_other_formulas": [{"formula": "BaCl2", "space_group": "Pnma", "share_of_atoms": 0.5, "formation_energy_eV_per_atom": -3.03, "structure_is_from": "the Materials Project"}, {"formula": "BeCl2", "space_group": "I4_1/acd", "share_of_atoms": 0.5, "formation_energy_eV_per_atom": -1.707, "structure_is_from": "the Materials Project"}], "energy_above_that_mixture_meV_per_atom": -7}, "notes_on_the_results": {"notes": ["Through its 8 Cl, Ba shares edges with 2 Ba and 2 Be, and corners with 4 Ba and 4 Be. Through its 4 Cl, Be shares edges with 2 Ba, and corners with 4 Ba.", "The crystal lies 6 meV per atom above another structure of this formula, one built by analogy with a form of SrBeF₄, in space group P2_1/c. That structure has a formation energy of −2.382 eV per atom and 25.2 Å³ per atom, and is listed with 24 atoms in its primitive cell. On its own mesh of k-points, that structure's gap is 6.3 eV in r²SCAN+rVV10.", "The relaxed crystal is itself among the listed phases, one built by analogy with a form of BaZnCl₄.", "No moments survive from a start with parallel spins.", "The band gap is direct, at Γ."], "on_the_method": {"known_error": "On compounds with a large volume per atom in our tests, it missed measured formation enthalpies by 0.06 eV per atom and volumes by 1.7% on average. Its competing phases and elements may have used any of our builds. Put on one zero, their energies agreed within 0.13 meV per atom in nine of ten, but about one magnetic run in fifty ended in another state."}}, "run_times": {"relaxation_and_ground_state": ["The learned potential PET-MAD, first guess at the structure, which DFT may not use (24 atoms): 12 s on 4 vCPUs (Intel Xeon).", "r²SCAN+rVV10 single point, 2 runs (24 atoms): 12 s (16 k-points, spin-polarised) and 12 s (72 k-points) on 16 vCPUs (Intel Xeon).", "r²SCAN+rVV10 relaxation (24 atoms, 16 k-points, 5 steps): 25 s on 16 vCPUs (Intel Xeon).", "r²SCAN+rVV10 single point with band energies (24 atoms, 16 k-points, bands at 54 k-points): 23 s on 16 vCPUs (Intel Xeon).", "r²SCAN+rVV10 single point with band energies (24 atoms, 16 k-points, bands at 4 k-points): 41 s on 4 vCPUs (Intel Xeon).", "Together these used 23 vCPU-minutes."]}}